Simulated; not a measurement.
{"formula": "TiZnSn", "space_group": "Amm2", "property": "plasma frequency and Fermi velocity", "method": {"name": "r²SCAN", "program": "The DFT code and BoltzTraP2 26.3.1", "known_error": "In our tests on 28 metals, its plasma frequencies missed the measured ones by 13% in the median and were mostly too high, most of all in the magnets Fe and FeSn, at 1.7 and 2.6 times the measured."}, "notes": ["BoltzTraP2 interpolated the bands from 335 irreducible k-points. The sums over the Fermi surface are at 300 K, without spin–orbit coupling. The plasma frequency is Drude's, unscreened. All electrons are taken to have one mean free path λ, which isn't calculated. Correlations that make electrons heavier are left out."], "structure": {"cell": {"a": 4.119, "b": 4.06, "c": 12.694}, "sites": [["Ti", "2a", 0, 0, 0], ["Ti", "2a", 0, 0, 0.3077], ["Zn", "2a", 0, 0, 0.6441], ["Zn", "2b", 0.5, 0, 0.4871], ["Sn", "2b", 0.5, 0, 0.1497], ["Sn", "2b", 0.5, 0, 0.8419]], "relaxed_in": "r²SCAN", "starting_structure": "a calculated one from the Alexandria database"}, "values": {"plasma_frequency_eV": 3.16, "rms_fermi_velocity_1e5_m_per_s": 3.83, "resistivity_times_mean_free_path_1e-16_ohm_m2": 19.9, "lowest_plasma_frequency_eV": 2.56, "highest_plasma_frequency_eV": 3.54, "resistivity_times_mean_free_path_along_best_axis_1e-16_ohm_m2": 16.9, "resistivity_times_mean_free_path_along_worst_axis_1e-16_ohm_m2": 29.9}, "ground_state": {"method": "r²SCAN", "program": "dft", "energy_above_hull_meV_per_atom": 74, "magnetic_order": "none"}, "notes_on_the_results": {"notes": ["The plasma frequency is 3.54 eV along c, 3.29 along b and 2.56 along a, with a root mean square of 3.16. On their own k-mesh, these sums have 0.46 states per eV and atom at the Fermi level.", "The resistivity times λ is 16.9 × 10⁻¹⁶ Ω m² along c, 17.2 along b and 29.9 along a, with a harmonic mean of 19.9."]}, "run_times": {"this_property": ["r²SCAN single point with band energies (6 atoms, 400 k-points, bands at 132 k-points): 21 s on 4 vCPUs (Intel Xeon).", "r²SCAN single point with band energies, 2 runs (6 atoms, 400 k-points): 7 s (bands at 320 k-points) and 11 s (bands at 335 k-points) on 16 vCPUs.", "BoltzTraP2, band interpolation and Boltzmann transport, 2 runs (6 atoms): 5 s (4 bands, 132 irreducible k-points) and 6 s (5 bands, 335 irreducible k-points) on 4 vCPUs (Intel Xeon).", "Together these used 6.9 vCPU-minutes."]}}